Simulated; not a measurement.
{"step": "CH3F* → CH3* + F*", "face": "Pt(111)", "about": "Part of a network of reactions for the thermal atomic layer deposition of Pt on itself. The slab was cut from the crystal at rev-vdW-DF2's lattice (a = 3.954 Å), and is 6.8 Å thick, with its lowest 50% of atoms held. In rev-vdW-DF2's tests of this slab with Cl, CO and an adatom, a finer k-mesh than the energies' moved an energy of adsorption by up to 0.02 eV (1.5%), a wider cell (where the site was the same) by 0.03 eV (1.7%), and more held layers by 0.04 eV (2.7%), where the percentages are of those energies' mean size.", "method": "Plane-wave PAW DFT in our DFT code. rev-vdW-DF2 made the structures and vibrations, from starts that learned potentials proposed, and r²SCAN+rVV10, optB88-vdW and RPBE are single points on those structures. optB88-vdW is close kin to rev-vdW-DF2, so their agreement shows little, and RPBE has no dispersion, so it binds large fragments too weakly. A star marks what is adsorbed. Each fragment is alone in its cell on a clean face, where a film that grows is crowded and rough. Energies are electronic, with no zero-point energy unless they say so. The slab is Pt76, with its lowest 38 atoms held, in a cell of 1.29 nm² by 25 Å, with a dipole correction. Its k-mesh is 2×2 shifted for structures and 3×3 shifted for energies, which are extrapolated from a Gaussian smearing of 0.2 eV. Each energy had a search for lower electronic states. rev-vdW-DF2's also tested for a magnet, and the other methods have spin only where it found one. Wavenumbers are with the slab held still, so by the reduced mass the stretch of a bond to one of its atoms is too low, by up to about half where that atom is much the lighter. Reactants and products are each at their lowest found, and apart, from runs that aren't among those timed here. Free molecules and solids were relaxed in rev-vdW-DF2 too, in cells and meshes of their own, and each method has one cutoff for them and the slab. Atoms count as bonded within 1.22 times the sum of their covalent radii plus 0.1 Å, and hollows of different stacking aren't told apart.", "search": "The learned potential PET-MAD began 36 scans and 80 guesses with the bonds half made, and refined the lowest, which it also tried at 24 other places. Another learned potential climbed from 32 copies of the lowest tops. DFT tried 3 of the lowest paths, and a lower one may exist. Moves between sites and conformers are taken to be faster than the step. One calculator jumped between all these structures, which is the likely cause of any warning on its trajectory's energy.", "known_errors": ["Against 15 barriers of small molecules on Ru, Rh, Ir and NiAl, derived from measurements (three are those of functionals that match molecular beams, one of them RPBE), the mean absolute error was 0.41 eV (46% of the mean size) in rev-vdW-DF2, 0.50 (55%) in r²SCAN+rVV10, 0.35 (39%) in optB88-vdW and 0.16 (18%) in RPBE. On average rev-vdW-DF2 put the 7 from the gas 0.56 eV (77%) too low, the 5 splittings on the surface 0.29 eV (31%) too low and the 3 recombinations 0.28 eV (22%) too high. In rev-vdW-DF2, 29 differences between them of over 0.2 eV (0.87 on average) were 58% off, and 86% had the right sign. So rev-vdW-DF2 missed our pass mark (0.2 eV and 25%, with differences under 50% off and 85% right in sign). RPBE met it. Trends between faces are barely tested. No measured case had a halogen, a precursor or a large ligand, or was on Mo or a silicide.", "A random 162 steps were searched again on PET-MAD alone, about three times as hard and from another seed. In rev-vdW-DF2 its top was over 0.1 eV lower (about 14% of a typical barrier) in 24, and that much higher in 11. Only 10 of the lower ones were converged saddles that lead to the products, and those were at most 0.5 eV lower.", "As a test of the program alone, VASP made r²SCAN+rVV10 single points on the same structures for 1099 steps of smaller fragments without spin. Its barriers differed from our DFT code's by a mean 0.004 eV (0.6% of their mean size), and by at most 0.03."], "outcome": "The top is a saddle that was converged on DFT's forces, with a negative curvature along its mode. DFT relaxations from its two sides gave the structures before and after it. Those could stop at 0.05 eV/Å, so either may be a shelf and no true minimum.", "top_above_the_reactants_eV": {"rev-vdW-DF2": 1.75, "r²SCAN+rVV10": 1.77, "optB88-vdW": 1.75, "RPBE": 2.05, "range": "0.30 eV, 16% of their mean size (0.02 eV without RPBE)"}, "top_above_the_free_molecule_eV": {"rev-vdW-DF2": 1.53, "r²SCAN+rVV10": 1.45, "optB88-vdW": 1.47, "RPBE": 2.18, "range": "0.73 eV, 44% of their mean size (0.08 eV without RPBE)", "signs": "agree"}, "reaction_energy_eV": {"rev-vdW-DF2": 0.06, "r²SCAN+rVV10": -0.12, "optB88-vdW": 0.08, "RPBE": 0.3, "range": "0.42 eV, 300% of their mean size (0.20 eV without RPBE)", "signs": "differ"}, "rates": {"about": "By transition-state theory, at kT/h over the highest in free energy of the top and the two sides, with no tunnelling, diffusion or count of equivalent paths. Where two fragments meet, a constant is per site, and is to be multiplied by both coverages. The adsorbate's atoms vibrate harmonically on a rigid slab, with imaginary modes and those under 50 cm⁻¹ raised to that, which understates the entropy of what is loosely bound.", "°C": [200, 300, 400], "forward": {"rev-vdW-DF2_zero_point_change_to_the_top_eV": -0.11, "rev-vdW-DF2_prefactor_over_the_top_at_300_°C_per_s": "6.2e+11", "log10_rate_constant_per_s": {"rev-vdW-DF2": [-5.7, -2.6, -0.4], "r²SCAN+rVV10": [-6.0, -2.9, -0.6], "optB88-vdW": [-5.8, -2.7, -0.4], "RPBE": [-9.0, -5.3, -2.7], "range": [3.3, 2.7, 2.3], "range_without_RPBE": [0.3, 0.3, 0.2]}}, "backward": {"rev-vdW-DF2_zero_point_change_to_the_top_eV": -0.04, "rev-vdW-DF2_prefactor_over_the_top_at_300_°C_per_s": "5.5e+12", "log10_rate_constant_per_s": {"rev-vdW-DF2": [-4.7, -1.6, 0.5], "r²SCAN+rVV10": [-6.9, -3.5, -1.0], "optB88-vdW": [-4.6, -1.5, 0.6], "RPBE": [-5.5, -2.3, 0.0], "range": [2.3, 2.0, 1.6], "range_without_RPBE": [2.3, 2.0, 1.6]}}, "from_the_gas": {"about": "Of an ideal gas that is trapped at every collision, and then either leaves or takes this step, on 15 sites a nm².", "collisions_per_site_and_s_at_10_Pa": [14000.0, 13000.0, 12000.0], "log10_chance_per_collision": {"rev-vdW-DF2": [-18.0, -15.1, -13.0], "r²SCAN+rVV10": [-17.1, -14.4, -12.4], "optB88-vdW": [-17.4, -14.6, -12.6], "RPBE": [-24.9, -20.8, -17.9], "range": [7.8, 6.4, 5.5], "range_without_RPBE": [0.9, 0.7, 0.6]}}}, "in_rev-vdW-DF2": {"apart": {"CH3F*": "no bond to the slab", "CH3*": "C to 1 Pt", "F*": "F to 1 Pt"}, "along_the_path": {"before": {"eV_against_the_top_on_the_structures_mesh": -1.75, "parting_C1–F5_Å": 1.41, "bonded": "no bond to the slab"}, "top": {"eV_against_the_top_on_the_structures_mesh": 0.0, "parting_C1–F5_Å": 1.97, "bonded": "F to 1 Pt"}, "after": {"eV_against_the_top_on_the_structures_mesh": -1.73, "parting_C1–F5_Å": 3.04, "bonded": "C to 1 Pt; F to 1 Pt"}}, "at_the_top": {"bonds_to_the_slab_Å": {"F5–Pt(s)": [2.1]}, "own_bonds_Å": {"C1–H2": 1.09, "C1–H3": 1.09, "C1–H4": 1.1}, "bader_charge_e": -0.18, "bader_charges_e": {"C1": 0.07, "H2": 0.11, "H3": 0.1, "H4": 0.09, "F5": -0.54}, "work_function_eV": {"clean": 5.95, "with_it": 5.55}, "d_band_centre_of_the_bonded_atoms_when_clean_eV": -2.18, "largest_move_of_a_slab_atom_Å": 0.07, "wavenumbers_cm-1": "592i 67 86 99 104 186 318 650 766 1066 1323 1367 2877 3103 3200", "structure_Å": "C1 0.00 0.00 2.66; H2 0.84 -0.25 3.31; H3 -1.00 -0.30 2.97; H4 0.08 0.99 2.19; F5 0.33 -1.85 2.06; Pt(s) 0.29 -2.38 0.02"}}, "notes": ["In RPBE the reactant lies above the free molecule at this structure, so that method's rates here mean little.", "No barrier was sought between the gas and its adsorbed state."], "run_times": ["a search for a fragment's poses with the learned potential PET-MAD (81 atoms): 254 s on 16 vCPUs (Intel Xeon).", "a search for a step's saddles with the learned potential PET-MAD (81 atoms): 4,812 s on 16 vCPUs (Intel Xeon).", "rev-vdW-DF2 search for a saddle and its ends in our DFT code, with the learned potential PET-MAD choosing the steps, 2 runs (81 atoms): 1,121 to 2,273 s each on 16 vCPUs (Intel Xeon).", "rev-vdW-DF2 relaxation of a slab in our DFT code (76 atoms): 85 s on 16 vCPUs (Intel Xeon).", "rev-vdW-DF2 single point on a slab in our DFT code, with a search for lower electronic states, 3 runs (76 to 81 atoms): 26 to 943 s each on 16 vCPUs (AMD EPYC, Intel Xeon).", "r²SCAN+rVV10 single point on a slab in our DFT code, with a search for lower electronic states, 2 runs (76 to 81 atoms): 201 to 405 s each on 16 vCPUs (AMD EPYC, Intel Xeon).", "optB88-vdW single point on a slab in our DFT code, with a search for lower electronic states, 2 runs (76 to 81 atoms): 106 to 150 s each on 16 vCPUs (AMD EPYC, Intel Xeon).", "RPBE single point on a slab in our DFT code, with a search for lower electronic states, 2 runs (76 to 81 atoms): 88 to 136 s each on 16 vCPUs (Intel Xeon).", "searches for saddles and their ends with a learned potential, and not DFT (81 atoms): 10 s on one shared H100.", "rev-vdW-DF2 force constants of an adsorbate by finite differences in our DFT code (81 atoms): 853 s on 16 vCPUs (AMD EPYC)."]}